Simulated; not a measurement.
{"formula": "Ba2Zn2P2O", "space_group": "C2/m", "property": "large polarons", "method": {"name": "r²SCAN, by Fröhlich's model and Feynman's solution of it, from the band masses, the Born charges and the vibrations at Γ", "program": "dft", "known_error": "In our tests on six simple semiconductors and halides, the electrons' coupling lay within 20% of the value that follows from measurements in five (listed by Devreese, arXiv:cond-mat/0004497) and was half of it in CuCl (whose measured phonon we took from memory), and holes, edges of d or f bands and compounds of Pb, Bi or Po weren't tested."}, "notes": ["Masses are in electron masses, at the polar phonons' energy from each band edge, and α is the Fröhlich coupling. The model leaves out short-range forces, which can trap a carrier whatever its α.", "Here k is in the reciprocal vectors of the cell that is given.", "The remaining notes are on the crystal's structure and ground state.", "The gap of an oxide of Zn, Cd, In or tetravalent Sn in r²SCAN is often half the real one."], "caution": "Some of these results are doubtful; see the notes after them.", "values": {"electron_frohlich_coupling": 1.05, "electron_polaron_binding_meV": 38, "electron_polaron_mass_m_e": 0.41, "hole_frohlich_coupling": 1.38, "hole_polaron_binding_meV": 50, "hole_polaron_mass_m_e": 0.95, "mean_longitudinal_polar_phonon_meV": 36}, "structure": {"cell": {"a": 12.029, "b": 4.027, "c": 7.359, "beta": 122.38}, "sites": [["Ba", "4i", 0.4535, 0, 0.7087], ["Zn", "4i", 0.1951, 0, 0.0826], ["P", "4i", 0.1927, 0, 0.7348], ["O", "2a", 0, 0, 0]], "relaxed_in": "r²SCAN", "starting_structure": "a calculated one from the Open Quantum Materials Database"}, "ground_state": {"method": "r²SCAN", "program": "dft", "energy_above_hull_meV_per_atom": 15, "magnetic_order": "none"}, "notes_on_the_results": {"notes": ["ε∞ is 7.70 and ε₀ is 21.6, and 1/ε∞ − 1/ε₀, as a mean over directions, is 0.0838. The longitudinal polar modes that screen most lie between 17 and 53 meV. One mean stands for them only roughly.", "Electrons, at the zone-boundary point k = (1, 0, 0): the conductivity mass is 0.33, and α uses ⟨√m⟩² = 0.38. Summed over the polar modes, α is 1.05, and with a mean phonon of 36 meV the length √(ħ/2mω) is 16.7 Å. The polaron is bound by 37.9 meV, and its mass is 0.41. With the band's anisotropy, the coupling adds to the polaron's mass, to first order, as α = 1.24 would in a round band. By direction and band, the masses run from about 0.16 to 0.86 or more, so one mass stands for them only roughly.", "Holes, at Γ: the conductivity mass is 0.70, and α uses ⟨√m⟩² = 0.70. Summed over the polar modes, α is 1.38, and with a mean phonon of 36 meV the length √(ħ/2mω) is 12.3 Å. The polaron is bound by 50.3 meV, and its mass is 0.95. With the band's anisotropy, the coupling adds to the polaron's mass, to first order, as α = 1.65 would in a round band. By direction and band, the masses run from about 0.27 to 1.1 or more, so one mass stands for them only roughly.", "Each band within 0.12 eV of an edge is calculated out to 0.4 Å⁻¹ from it, and interpolated smoothly between the calculated directions. The conductivity mass is from the carriers' mean squared speed in those bands, by Boltzmann's weights. Their kT is set to two fifths of the phonons' energy, so that a parabolic band's current would be carried at that energy.", "For the coupling and the range of masses, a band is taken as a parabola in each direction, which understates α and the polaron's mass where it flattens further out. Where it doesn't reach the phonons' energy, the parabola is fitted where it comes nearest to that, and is rough. In the coupling, a split-off band counts by its Boltzmann factor at 300 K, or is left out if it's over 0.04 eV away and flat in some direction. A polaron's mass is the conductivity mass times the factor that Feynman's whole solution gives for the ellipsoid that best fits its band.", "With so narrow a calculated gap, ε∞ and a light band's mass can be far off, and the polarons' values with them."]}, "run_times": {"this_property": ["r²SCAN DFPT Γ-point phonons, permittivity and Born charges with their ground state (7 atoms, 144 k-points, 540-point k-mesh for the density and further k-points of its own for the field's response): 97 s on 16 vCPUs (Intel Xeon).", "r²SCAN single point with band energies, 2 runs (7 atoms, 60 k-points, bands at 105 k-points): 25 s each on 4 vCPUs (Intel Xeon).", "Together these used 29 vCPU-minutes."]}}